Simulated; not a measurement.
{"formula": "YbRu3B2", "space_group": "P6/mmm", "property": "Mössbauer parameters", "of": {"nucleus": "99Ru"}, "method": {"name": "r²SCAN", "program": "dft", "known_error": "In our tests its isomer shifts missed 11 measured ones by 0.06 mm/s on average, of a range of 1.9."}, "notes": ["The parameters are for atoms at rest. Velocities are for the γ ray of 89.4 keV. The coupling is eQVzz, for the excited level's tabulated quadrupole moment Q of +231 mb (Stone, IAEA, INDC(NDS)-0833, 2021).", "The hyperfine field rests on the calculated magnetic order, leaves out its orbital and dipolar parts, which can be as large, and isn't given as a value. In our tests on two oxides, with parallel spins, it was 0.9 and 2.9 times the measured one.", "The isomer shift is against Ru metal, from the density at the nucleus by a straight line that is fitted to the measured shifts of 11 sites. Four of those are complex ions, which we calculated in salts of our own choice. We haven't compared this nucleus's calculated couplings with measured ones.", "Spin–orbit coupling is left out, which can move the gradients at and beside Yb. In our tests it moved some heavy elements' by next to nothing, and Bi's in Bi₂Se₃ by over half.", "The gradients are those of the magnetic state, whose order, uneven filling of the orbitals or slight distortion can give a site a gradient or an asymmetry that the structure's symmetry forbids.", "Where the asymmetry is near 1, the signs and Vzz's axis say little.", "The remaining notes are on the crystal's structure and ground state.", "r²SCAN binds trivalent Yb too weakly, by about 0.6 eV for each Yb atom beyond its usual error, and divalent YbCl₂ by 0.4, in our tests against measurement. It also puts Yb's filled 4f levels too high, which narrows the gap of a compound of divalent Yb or closes it.", "r²SCAN can give a metal moments that are too large, or that the real one lacks, and can choose the wrong order."], "caution": "The crystal's structure or ground state is in some doubt; see the notes after the results.", "structure": {"cell": {"a": 5.487, "c": 2.98}, "sites": [["Yb", "1a", 0, 0, 0], ["Ru", "3g", 0.5, 0, 0.5], ["B", "2c", "1/3", "2/3", 0]], "relaxed_in": "r²SCAN", "starting_structure": "a measured one from the Crystallography Open Database"}, "values": {"sites": {"Ru": {"isomer_shift_mm_per_s": -0.16, "quadrupole_coupling_mm_per_s": 0.53, "Vzz_1e21_V_per_m2": 6.79, "asymmetry": 0.93, "Vzz_axis": "at right angles to c", "contact_hyperfine_field_T": null}}}, "ground_state": {"method": "r²SCAN", "program": "dft", "energy_above_hull_meV_per_atom": 0, "magnetic_order": "ferromagnetic", "kind_of_order_is_decided_in_this_method": false}, "notes_on_the_results": {"notes": ["At Ru the calculation gives a contact hyperfine field of −3.7 T, counted as positive along the crystal's net spin moment.", "By Löwdin's projections, Ru's d orbitals hold 7.22 electrons, and dxy + dx²−y² − (dxz + dyz)/2 − dz² is −0.35, with z along the axis of Vzz. These counts move charge from anions to cations, so they compare only between sites with like neighbours, and to about 0.03 electron. A positive imbalance makes Vzz more positive, but uneven p orbitals, which aren't counted, often outweigh it.", "The remaining notes are on the crystal's structure and ground state.", "The magnetic order is undecided, since the lowest states are too close to rank with confidence.", "Spin–orbit coupling takes the ground state's density of states at the Fermi level from 0.98 to 1.40 per eV per atom. So large a change may come from a sharp peak, and is then unreliable."]}, "run_times": {"this_property": ["r²SCAN single point with electric field gradients (6 atoms, 6,075 k-points, spin-polarised): 56 s on 16 vCPUs (AMD EPYC).", "r²SCAN single point with electric field gradients (6 atoms, 3,024 k-points, spin-polarised): 2.8 min on 4 vCPUs (AMD EPYC).", "r²SCAN single point (6 atoms, 2,000 k-points, spin-polarised): 5.0 min on 4 vCPUs (AMD EPYC).", "Together these used 46 vCPU-minutes."]}}